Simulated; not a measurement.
{"material": "amorphous Si₃N₄", "defect": "P in place of Si", "method": "These results are calculated by density functional theory, in the hybrid HSE06 unless a key names another functional. The film is modelled by 6 periodic cells, with no surface, which were chosen from 32 for a low energy, a wide gap and few dangling bonds. First learned NEP potentials quenched them from the melt at about 20 K/ps and a chosen density, with springs against gas molecules, and the learned PET-MAD-S 1.6 annealed those. r²SCAN then aged each by keeping whichever of over 100 local disturbances lowered it, and r²SCAN+rVV10 relaxed it to zero stress. Plain r²SCAN then relaxed its atoms once more. Each site is a random Si atom of a cell. The film only relaxes about the defect, and isn't melted or annealed with it, so an impurity that was there during growth may be bonded otherwise. Our plane-wave PAW DFT code relaxed each charge at fixed volume and spin, first in r²SCAN (500 eV) from distorted starts and from the neighbouring charges' structures, and then in HSE06 (450 eV) from the best of those, at Γ. Spin–orbit coupling and zero-point motion are left out. Charged cells have Kumagai and Oba's correction, and vertical levels that of Gake et al., both in our own code, with the film's dielectric constants from perturbation theory in r²SCAN, at Γ in one to three of its cells.", "known_error": "In our tests, mostly on vacancies, H and main-group guests in oxides and nitrides, a site's thermodynamic level in HSE06 moved by 0.05 eV in VASP at the same structures (root mean square), by 0.2 in a cell four times as large, and by 0.2 with 60% more starts, which moved a mean of six sites by 0.1. Most hardly moved, and a few by 1 eV or more. Those starts moved HSE06's vertical levels by 0.4 eV, and formation energies in both HSE06 and r²SCAN by 0.2, apart from two sites in Si₃N₄. Where we compared them, HSE06's gaps of such cells lay from about 1.5 eV under measured ones (SiO₂ and AlN) to about 1 over (Nb₂O₅), so whether a level near an edge is in a real film's gap isn't settled.", "check_against_measurements": "We found no measured level of an identified defect in an amorphous nitride. In HSE06, eleven vertical levels in amorphous oxides were 0.9 eV from measured absorption, photoemission and detrapping energies (root mean square), which misses our bar of 0.6, though an absorption also has the attraction that these leave out. The error in a change was 1.2 eV, against 2.1 for predicting none. HSE06's thermodynamic levels in two silicate glasses failed against redox potentials in melts: under 80% of pairs were in order, and changes were worse than predicting none. A melt compensates each charge and these cells don't, and the errors follow the defect's charge, by about 1 eV for each unit.", "definitions": "A level is the Fermi level at which two relaxed charges are equal in energy, whatever barrier lies between them. A vertical level keeps the atoms of its first charge, and has no attraction between electron and hole. Each method's edges are its own highest filled and lowest empty levels of the same cell with nothing added. They can be tail states, and they and the film's own traps can lie on the miscoordinated atoms that a fast quench leaves. U is the level at which a charge gains an electron less that at which it loses one. It is given only at sites where every carrier is on or beside the defect, and the spin on the P changes in both steps with no bond between anions made or broken, so its mean needn't be the difference of the mean levels. A carrier counts as spread if under about half of it lies in a sphere of 15 atoms' volume. So small a cell can't hold a shallow, hydrogen-like state. A state with no unpaired electron is spin-restricted. Each method has its own state of each charge, which is the lowest that it found, except that one with a spread carrier has to be 0.7 eV lower to count, and one with a carrier trapped elsewhere 0.5 eV. Charges that weren't tried can be lower, as the film itself can trap further carriers. A bond is any contact within 0.45 Å of the covalent radii's sum that no third atom bridges at over 80°. Formation energies have the Fermi level at the method's own valence edge, and exchange atoms with black P and Si. They leave out what the glass itself gained, where undoing the defect shows a gain. If the P held all the change, its formal valence would be the charge plus 4. An atom's spin or share is that in its Voronoi cell.", "charges_tried": ["+1", "0", "−1"], "site": "3 of 6", "place_angstrom": [8.75, 5.05, 1.27], "bonds_of_the_Si_that_was_there_in_r2scan": "N at 1.70, N at 1.73, N at 1.79, N at 1.79 Å", "the_host_cells_atoms_by_number_of_bonds_in_r2scan": {"N": {"2": 2, "3": 58, "4": 4}, "Si": {"4": 46, "5": 2}}, "structure_before_relaxing_made_from_the_r2scan_host": {"lattice_angstrom": [[10.363, -0.041, -0.136], [-0.044, 10.863, -0.003], [-0.137, -0.004, 10.615]], "positions_angstrom": {"N1": [3.04, 2.51, 8.43], "N2": [-0.09, 9.05, 1.24], "N3": [1.96, 9.87, 6.26], "N4": [-0.07, 11.38, 4.75], "N5": [0.28, 3.41, 8.57], "N6": [6.81, 1.57, 6.49], "N7": [0.49, 6.35, 8.91], "N8": [5.92, 7.85, 3.99], "N9": [4.31, 0.57, 6.84], "N10": [3.05, 3.86, 4.14], "N11": [4.93, 1.54, 4.39], "N12": [10.06, 4.34, 0.41], "N13": [9.51, 6.53, 1.94], "N14": [2.11, 1.58, 4.83], "N15": [7.26, 5.48, 0.38], "N16": [8.99, 7.84, 4.51], "N17": [4.69, 0.67, 9.92], "N18": [4.78, 9.0, 10.05], "N19": [0.64, 0.8, 7.42], "N20": [9.69, 5.72, 6.24], "N21": [2.15, 7.24, 5.91], "N22": [6.83, 2.34, 9.8], "N23": [4.6, 6.34, 0.4], "N24": [0.63, 3.12, 2.92], "N25": [9.13, 1.8, 0.97], "N26": [2.05, 4.66, 6.71], "N27": [8.69, 7.51, 9.84], "N28": [7.23, 5.23, 6.66], "N29": [8.1, 3.93, 2.38], "N30": [4.66, 8.51, 6.81], "N31": [4.69, 3.41, 6.43], "N32": [3.4, 6.92, 8.5], "N33": [0.88, 5.75, 4.14], "N34": [4.54, 5.79, 5.53], "N35": [4.69, 3.61, 0.44], "N36": [1.81, 2.39, 0.62], "N37": [10.05, 8.76, 7.19], "N38": [7.55, 8.2, 1.79], "N39": [2.55, 10.18, 0.77], "N40": [6.65, 3.65, 4.76], "N41": [8.69, -0.62, 2.88], "N42": [6.31, 1.79, 1.8], "N43": [3.6, 1.41, 2.37], "N44": [8.1, 1.71, 3.92], "N45": [7.56, 7.81, 6.54], "N46": [8.73, 0.95, 8.56], "N47": [0.87, 8.62, 3.64], "N48": [9.04, 2.95, 6.47], "N49": [3.75, 7.38, 2.89], "N50": [0.96, 0.48, 2.42], "N51": [7.62, 5.99, 4.08], "N52": [3.59, 9.48, 4.52], "N53": [2.67, 10.45, 8.66], "N54": [5.63, 10.14, 2.57], "N55": [8.56, 5.0, 8.76], "N56": [6.17, 7.05, 8.76], "N57": [2.23, 7.42, 0.35], "N58": [7.39, 10.55, 0.2], "N59": [5.56, 5.2, 2.7], "N60": [2.22, 4.71, 9.71], "N61": [8.18, 10.38, 5.86], "N62": [0.71, 9.08, 9.41], "N63": [2.53, 4.99, 1.76], "N64": [6.62, 9.94, 8.14], "Si65": [9.86, 1.98, 7.73], "Si66": [3.51, 10.14, 10.1], "Si67": [7.54, 6.21, 9.46], "Si68": [3.42, 2.16, 3.93], "Si69": [7.61, 0.29, 7.33], "Si70": [-0.07, 7.1, 3.56], "Si71": [3.61, 1.02, 8.36], "Si72": [1.25, 0.56, 5.87], "Si73": [4.93, 6.43, 3.76], "Si74": [6.28, 8.32, 7.52], "Si75": [5.98, 10.22, 9.72], "Si76": [1.0, 5.84, 5.91], "Si77": [5.22, 0.94, 2.8], "Si78": [3.81, 9.92, 6.21], "Si79": [7.52, 7.58, 3.44], "Si80": [2.05, 8.69, 4.9], "Si81": [8.7, 0.21, 4.36], "Si82": [7.75, 2.52, 5.39], "Si83": [1.98, 3.71, 8.28], "Si84": [2.07, 6.41, 9.5], "Si85": [8.74, 4.54, 7.14], "Si86": [10.15, 4.77, 9.37], "Si87": [2.92, 3.82, 0.46], "Si88": [9.01, 7.86, 0.9], "Si89": [2.27, 0.89, 1.43], "Si90": [0.0, 9.91, 2.71], "Si91": [6.99, 4.6, 3.44], "Si92": [5.61, 5.08, 0.93], "Si93": [0.8, 1.6, 3.7], "Si94": [5.21, 1.77, 6.05], "Si95": [1.71, 4.5, 3.22], "Si96": [7.26, 9.9, 1.81], "Si97": [1.07, 9.98, 7.97], "Si98": [3.63, 7.11, 6.8], "Si99": [0.2, 2.86, 1.2], "Si100": [5.88, 4.57, 6.0], "Si101": [3.42, 4.32, 5.73], "Si102": [7.94, 2.22, 2.23], "Si103": [5.66, 2.2, 0.15], "Si104": [3.22, 6.58, 1.46], "Si105": [8.83, 8.81, 6.04], "Si106": [4.71, 7.31, 9.63], "Si107": [1.38, 8.93, 0.37], "Si108": [10.0, 7.84, 8.69], "Si109": [8.15, 6.4, 5.68], "Si110": [8.03, 1.26, 10.16], "Si111": [4.7, 8.87, 3.36], "P112": [8.75, 5.05, 1.27]}}, "gap_in_hse06_ev": 4.19, "gap_in_r2scan_ev": 3.3, "levels": [{"charges": "+1/0", "above_valence_edge_in_hse06_ev": 2.45, "below_conduction_edge_in_hse06_ev": 1.74, "above_valence_edge_in_r2scan_ev": 1.94, "notes_on_hse06": ["Here a carrier lies mainly on the film's atoms beyond the defect's first neighbours at charge 0, in a trap that the film has anyway or that the defect made."]}, {"charges": "0/−1", "above_valence_edge_in_hse06_ev": 3.34, "below_conduction_edge_in_hse06_ev": 0.85, "above_valence_edge_in_r2scan_ev": 2.56, "notes_on_hse06": ["Here a carrier lies mainly on the film's atoms beyond the defect's first neighbours at charge 0, in a trap that the film has anyway or that the defect made."]}], "states_in_hse06": [{"charge": "+1", "unpaired_electrons": 0, "lowest_of_the_charges_tried_at_fermi_levels": "below 2.45 eV", "formation_energy_in_r2scan_ev": 1.45, "correction_included_in_hse06_ev": 0.22, "bonds_of_the_added_P": "N at 1.63, N at 1.65, N at 1.69, N at 1.71 Å", "unpaired_electrons_tried_in_either_method": [0], "starts": {"HSE06": 1, "r²SCAN": 9}, "largest_force_ev_per_angstrom": 0.034}, {"charge": "0", "unpaired_electrons": 1, "carriers": "some trapped elsewhere in the film", "lowest_of_the_charges_tried_at_fermi_levels": "above 2.45 eV and below 3.34 eV", "formation_energy_in_r2scan_ev": 3.39, "bonds_of_the_added_P": "N at 1.64, N at 1.65, N at 1.69, N at 1.70 Å", "atoms_with_most_spin": [{"atom": "Si98", "spin": 0.55, "from_the_added_atom_angstrom": 6.7, "bonds": "N at 1.73, N at 1.78, N at 1.78 Å"}, {"atom": "N34", "spin": 0.11, "from_the_added_atom_angstrom": 6.0, "bonds": "Si at 1.72, Si at 1.73, Si at 1.78 Å"}], "other_minima": [{"uncorrected_energy_over_this_in_hse06_ev": 0.92, "unpaired_electrons": 1, "carriers": "on or beside the defect"}], "unpaired_electrons_tried_in_either_method": [1], "starts": {"HSE06": 3, "r²SCAN": 16}, "largest_force_ev_per_angstrom": 0.011, "relaxed_positions_of_atoms_that_moved_over_0.15_angstrom": {"N2": [-0.1, 9.18, 1.16], "N8": [6.12, 7.78, 3.83], "N12": [9.72, 4.09, 0.23], "N13": [9.39, 6.88, 2.19], "N15": [7.09, 5.26, 0.11], "N17": [4.84, 0.79, 9.84], "N22": [7.13, 2.65, 10.25], "N25": [9.19, 1.62, 1.06], "N29": [7.93, 3.72, 2.03], "N32": [3.23, 7.2, 8.73], "N34": [4.75, 5.63, 5.17], "N38": [7.46, 8.21, 1.57], "N40": [6.74, 3.57, 4.58], "N51": [7.72, 5.88, 3.98], "N57": [2.1, 7.41, 0.53], "N59": [5.65, 5.18, 2.54], "Si70": [0.01, 7.19, 3.65], "Si73": [5.1, 6.38, 3.66], "Si79": [7.79, 7.42, 3.16], "Si84": [2.0, 6.47, 9.64], "Si91": [7.07, 4.55, 3.25], "Si92": [5.48, 5.07, 0.85], "Si98": [3.54, 7.12, 7.03], "Si100": [5.95, 4.54, 5.77], "Si101": [3.53, 4.42, 5.66], "Si102": [7.9, 2.01, 2.27], "Si110": [8.17, 1.17, 10.24], "P112": [8.04, 3.96, 0.4]}}, {"charge": "−1", "unpaired_electrons": 0, "carriers": "on or beside the defect", "lowest_of_the_charges_tried_at_fermi_levels": "above 3.34 eV", "formation_energy_in_r2scan_ev": 5.95, "correction_included_in_hse06_ev": 0.18, "bonds_of_the_added_P": "N at 1.65, N at 1.66, N at 1.75, Si at 2.38 Å", "other_minima": [{"uncorrected_energy_over_this_in_hse06_ev": 0.05, "unpaired_electrons": 2, "carriers": "some trapped elsewhere in the film"}, {"uncorrected_energy_over_this_in_hse06_ev": 0.11, "unpaired_electrons": 0}], "unpaired_electrons_tried_in_either_method": [0, 2], "starts": {"HSE06": 3, "r²SCAN": 32}, "largest_force_ev_per_angstrom": 0.021, "relaxed_positions_of_atoms_that_moved_over_0.15_angstrom": {"N12": [10.21, 4.29, 0.46], "N15": [7.02, 5.41, 0.27], "N24": [0.69, 2.93, 2.88], "N29": [8.32, 4.02, 2.37], "Si93": [0.85, 1.46, 3.67], "Si95": [1.46, 4.51, 3.17], "Si99": [0.28, 2.7, 1.14], "P112": [9.76, 4.91, 1.93]}}]}